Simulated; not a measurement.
{"formula": "Cs4PaO5", "space_group": "I4", "property": "relaxed structure and formation energy", "method": {"name": "r²SCAN+rVV10", "program": "dft", "known_error": "On compounds of Pa to Cm in our tests, with or without rVV10, it missed over 50 measured formation enthalpies by 0.07 to 0.08 eV per atom and 147 volumes by 2.2% on average."}, "notes": ["A learned potential took the relaxation's first steps, and DFT finished it. No distortion of lower symmetry was looked for, except any that an order of spins or orbitals brings, so the crystal may be unstable against one.", "The values with spin–orbit coupling rest on a further run, with no atom moved and the spins started along c. All the others leave it out. With Pa to Cm we haven't tested the coupling's effect on the formation energy against measurement, and it can differ much between functionals and between programs.", "The hull is built from a list of measured and predicted phases of these elements, in the same method. Most of those were relaxed by a learned potential and then loosely by DFT, which in a few left the potential's cell as it was.", "In our tests the cohesive energies of Th to Cm missed by up to 1 eV per atom.", "The states at the Fermi level are averaged over about 0.1 eV.", "A label such as O1 counts that element's sites, in the structure's order.", "The formation energy is relative to bcc Cs, tetragonal Pa and O₂ molecules.", "Few compounds of Pa have been made, so a missing competing phase is likelier than usual.", "Protactinium has no stable isotope, so this crystal is radioactive.", "Its two gaps alone don't show whether spin–orbit coupling has inverted the bands.", "Without a U, r²SCAN+rVV10 can turn an insulating oxide or halide with moments into a metal.", "r²SCAN+rVV10 can give a metal moments that are too large, or that the real one lacks, and can choose the wrong order."], "caution": "Some of these results are doubtful; see the notes after them.", "values": {"formation_energy_eV_per_atom": -2.293, "energy_above_hull_meV_per_atom": 38, "cohesive_energy_eV_per_atom": 4.71, "band_gap_eV": 0.0, "states_at_fermi_level_per_eV_per_atom": 0.68, "unenhanced_sommerfeld_coefficient_mJ_per_K2_per_mol_of_atoms": 1.61, "density_g_per_cm3": 5.87, "volume_Å3_per_atom": 23.84, "magnetic_order": "ferromagnetic", "kind_of_order_is_decided_in_this_method": false, "net_moment_μB_per_formula_unit": 1.0, "formation_energy_with_spin_orbit_eV_per_atom": -2.333, "band_gap_with_spin_orbit_eV": 0.18, "dimensions_of_bonding": 3, "is_polar": true, "nearest_neighbours_Å": {"Pa–O": 2.08, "Cs–O": 2.94}, "neighbours": {"Cs": "6 O (5 at 2.94 to 3.07 and 1 at 3.55 Å)", "Pa": "5 O (4 at 2.08 and 1 at 2.12 Å) [PaO₅ square pyramid]", "O1": "1 Pa at 2.12 Å and 4 Cs at 2.94 Å", "O2": "1 Pa at 2.08 Å and 5 Cs (4 at 2.98 to 3.07 and 1 at 3.55 Å)"}, "shortest_distances_of_other_pairs_Å": {"Cs–Cs": 3.9, "Cs–Pa": 3.99}, "lowest_mixture_of_other_formulas": [{"formula": "Cs3PaO4", "space_group": "Amm2", "share_of_atoms": 0.8, "formation_energy_eV_per_atom": -2.607, "structure_is_by_analogy": true}, {"formula": "Cs2O2", "space_group": "Immm", "share_of_atoms": 0.2, "formation_energy_eV_per_atom": -1.225, "structure_is_from": "the Materials Project"}], "energy_above_that_mixture_meV_per_atom": 38}, "structure": {"cell": {"a": 9.022, "c": 5.859}, "sites": [["Cs", "8c", 0.0919, 0.3046, 0], ["Pa", "2a", 0, 0, 0.4731], ["O", "2a", 0, 0, 0.1108], ["O", "8c", 0.0784, 0.216, 0.5055]], "relaxed_in": "r²SCAN+rVV10", "before_relaxation": {"source": "a calculated one from the Alexandria database", "space_group": "I4", "cell": {"a": 9.266, "c": 6.092}, "sites": [["Cs", "8c", 0.104, 0.2982, 0], ["Pa", "2a", 0, 0, 0.4695], ["O", "2a", 0, 0, 0.1204], ["O", "8c", 0.0717, 0.2139, 0.5059]]}}, "notes_on_the_results": {"notes": ["Another structure of this formula, one built by analogy with a form of K₄UO₅, in space group P-1, lies 33 meV per atom below the crystal. That structure has a formation energy of −2.326 eV per atom and 23.2 Å³ per atom, and is listed with 20 atoms in its primitive cell. On its own mesh of k-points, that structure's gap is zero in r²SCAN+rVV10 (a full calculation may find another magnetic order, and a gap that differs by about 1 eV).", "The relaxed crystal is itself among the listed phases, one from Alexandria.", "The magnetic order is undecided, since the lowest states are too close to rank with confidence."]}, "run_times": {"relaxation_and_ground_state": ["The learned potential PET-MAD, first guess at the structure, which DFT may not use (10 atoms): 13 s on 4 vCPUs (AMD EPYC).", "r²SCAN+rVV10 single point, 8 runs: from 10 s (10 atoms, 96 k-points, light settings) to 1.9 min (10 atoms, 96 k-points, spin-polarised, light settings) on 4 vCPUs, summing to 7.8 min.", "r²SCAN+rVV10 single point, 5 runs (spin-polarised): from 23 s to 3.1 min (both of those: 20 atoms, 48 k-points, light settings) on 16 vCPUs (AMD EPYC), summing to 5.9 min.", "r²SCAN+rVV10 relaxation (10 atoms, 160 k-points, spin-polarised, 8 steps): 1.9 min on 16 vCPUs (AMD EPYC).", "r²SCAN+rVV10 relaxation (20 atoms, 80 k-points, spin-polarised, 4 steps): 17 s on one H100 GPU.", "r²SCAN+rVV10 single point with band energies, 2 runs (10 atoms, 360 k-points, spin-polarised): 1.8 min (bands at 25 k-points) and 2.2 min (bands at 125 k-points) on 4 vCPUs (Intel Xeon 6975P-C).", "r²SCAN+rVV10 single point with density of states (10 atoms, 5×5×5 k-mesh, 10×10×10 k-mesh for the density of states, spin-polarised): 71 s on 16 vCPUs (Intel Xeon Platinum 8259CL).", "r²SCAN+rVV10+SOC single point with density of states (10 atoms, 5×5×5 k-mesh, 10×10×10 k-mesh for the density of states): 3.1 min on 16 vCPUs (AMD EPYC).", "r²SCAN+rVV10+SOC single point with band energies (10 atoms, 5×5×5 k-mesh, bands at 14 k-points): 6.2 min on 4 vCPUs (Intel Xeon Platinum 8259CL).", "r²SCAN+rVV10+SOC single point with band energies (10 atoms, 5×5×5 k-mesh, with a search for the band edges over many further k-points): 22 s on one H100 GPU.", "Together these used 4.4 vCPU-hours and 39 s of an H100."]}}